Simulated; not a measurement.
{"formula": "Y2IrGe6", "space_group": "Cmce", "property": "relaxed structure and formation energy", "method": {"name": "r²SCAN", "program": "dft", "known_error": "On alloys and other crystals with few anions or none in our tests, it missed measured formation enthalpies by 0.05 eV per atom and volumes by 1.5% on average. Its competing phases and elements may have used any of our builds. Put on one zero, their energies agreed within 0.13 meV per atom in nine of ten, but about one magnetic run in fifty ended in another state."}, "notes": ["A learned potential took the relaxation's first steps, and DFT finished it. No distortion of lower symmetry was looked for, except any that an order of spins or orbitals brings, so the crystal may be unstable against one.", "The values with spin–orbit coupling rest on a further run, with no atom moved. All the others leave it out.", "The hull is built from a list of measured and predicted phases of these elements, in the same method. Most of those were relaxed by a learned potential and then loosely by DFT, which in a few left the potential's cell as it was.", "In our tests the cohesive energies of 22 transition metals missed by 0.4 eV per atom on average, and a compound carries its elements' errors in proportion.", "The states at the Fermi level are averaged over about 0.1 eV.", "A label such as Ge1 counts that element's sites, in the structure's order.", "The formation energy is relative to hcp Y (ferromagnetic in r²SCAN, unlike the real metal; the moments lower that metal by about 40 meV per Y atom), fcc Ir and diamond Ge.", "Our list of phases has no other structure of this formula, so none was compared."], "structure": {"cell": {"a": 8.09, "b": 7.979, "c": 22.067}, "sites": [["Y", "16g", 0.2504, 0.1232, 0.0843], ["Ir", "8f", 0, 0.1253, 0.8608], ["Ge", "8f", 0, 0.0997, 0.3061], ["Ge", "8f", 0, 0.1205, 0.5377], ["Ge", "8f", 0, 0.127, 0.9691], ["Ge", "8f", 0, 0.1492, 0.1936], ["Ge", "16g", 0.2264, 0.1259, 0.6939]], "relaxed_in": "r²SCAN", "before_relaxation": {"source": "a guess, made by putting other elements into another crystal's structure, and relaxing or resizing it with learned potentials", "space_group": "Cmce", "cell": {"a": 8.131, "b": 8.015, "c": 21.925}, "sites": [["Y", "16g", 0.2495, 0.1244, 0.0818], ["Ir", "8f", 0, 0.1245, 0.8594], ["Ge", "8f", 0, 0.101, 0.3071], ["Ge", "8f", 0, 0.1203, 0.5392], ["Ge", "8f", 0, 0.1303, 0.9687], ["Ge", "8f", 0, 0.1493, 0.1933], ["Ge", "16g", 0.2278, 0.1248, 0.6934]]}}, "values": {"formation_energy_eV_per_atom": -0.633, "energy_above_hull_meV_per_atom": 0, "cohesive_energy_eV_per_atom": 4.93, "band_gap_eV": 0.0, "states_at_fermi_level_per_eV_per_atom": 0.21, "unenhanced_sommerfeld_coefficient_mJ_per_K2_per_mol_of_atoms": 0.49, "density_g_per_cm3": 7.51, "volume_Å3_per_atom": 19.78, "magnetic_order": "none", "formation_energy_with_spin_orbit_eV_per_atom": -0.63, "band_gap_with_spin_orbit_eV": 0.0, "states_at_fermi_level_with_spin_orbit_per_eV_per_atom": 0.21, "dimensions_of_bonding": 3, "is_polar": false, "nearest_neighbours_Å": {"Ir–Ge": 2.39, "Ge–Ge": 2.44, "Y–Ge": 2.99}, "neighbours": {"Y": "10 Ge at 2.99 to 3.36 Å and 2 Ir at 3.08 and 3.09 Å", "Ir": "5 Ge (1 at 2.39, 2 at 2.50 and 2 at 2.52 Å) and 4 Y (2 at 3.08 and 2 at 3.09 Å)", "Ge1, Ge4 and Ge5": "1 Ir at 2.50 to 2.52 Å, 3 Ge at 2.51 to 2.57 Å and 2 Y at 3.14 to 3.16 Å [2 more Ge at 3.11 to 3.12 Å]", "Ge2": "2 Ge at 2.52 and 2.54 Å (102° apart) and 6 Y (2 at 2.99, 2 at 3.06 and 2 at 3.36 Å)", "Ge3": "1 Ir at 2.39 Å, 2 Ge at 2.44 and 2.52 Å and 6 Y (2 at 3.07, 2 at 3.08 and 2 at 3.25 Å)"}, "shortest_distances_of_other_pairs_Å": {"Y–Y": 3.99}, "lowest_mixture_of_other_formulas": [{"formula": "YIrGe2", "space_group": "Immm", "share_of_atoms": 0.444, "formation_energy_eV_per_atom": -0.875, "structure_is_from": "the Materials Project"}, {"formula": "Y3Ge5", "space_group": "Fdd2", "share_of_atoms": 0.296, "formation_energy_eV_per_atom": -0.774, "structure_is_from": "the Materials Project"}, {"formula": "Ge", "share_of_atoms": 0.259}], "energy_above_that_mixture_meV_per_atom": -14}, "notes_on_the_results": {"notes": ["The relaxed crystal is itself among the listed phases, one built by analogy with a form of Dy₂PdGe₆.", "No lower state came from starting with parallel spins."]}, "run_times": {"relaxation_and_ground_state": ["The learned potential PET-MAD, first guess at the structure, which DFT may not use (36 atoms): 11 s on 4 vCPUs (Intel Xeon).", "r²SCAN single point, 5 runs (36 atoms): from 30 s (16 k-points, spin-polarised) to 61 s (144 k-points) on 16 vCPUs, summing to 3.6 min.", "r²SCAN relaxation (36 atoms, 64 k-points, 8 steps): 77 s on 16 vCPUs (Intel Xeon).", "r²SCAN single point with band energies (36 atoms, 64 k-points, bands at 68 k-points): 83 s on 16 vCPUs (Intel Xeon).", "r²SCAN single point with density of states (36 atoms, 36 k-points, 288-point k-mesh for the density of states): 58 s on 16 vCPUs (Intel Xeon).", "r²SCAN+SOC single point with density of states (36 atoms, 36 k-points, 288-point k-mesh for the density of states): 4.0 min on 16 vCPUs (Intel Xeon).", "Together these used 3.0 vCPU-hours."]}}